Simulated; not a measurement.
{"formula": "Sc5NpN6", "space_group": "C2/m", "property": "relaxed structure and formation energy", "method": {"name": "r²SCAN", "program": "dft", "known_error": "On compounds of Pa to Cm in our tests, with or without rVV10, it missed over 50 measured formation enthalpies by 0.07 to 0.08 eV per atom and 147 volumes by 2.2% on average."}, "notes": ["A learned potential took the relaxation's first steps, and DFT finished it. No distortion of lower symmetry was looked for, except any that an order of spins or orbitals brings, so the crystal may be unstable against one.", "The values with spin–orbit coupling rest on a further run, with no atom moved and the spins started along c. All the others leave it out. With Pa to Cm we haven't tested the coupling's effect on the formation energy against measurement, and it can differ much between functionals and between programs.", "The hull is built from a list of measured and predicted phases of these elements, in the same method. Most of those were relaxed by a learned potential and then loosely by DFT, which in a few left the potential's cell as it was.", "In our tests the cohesive energies of 22 transition metals missed by 0.4 eV per atom on average, and a compound carries its elements' errors in proportion.", "In our tests the cohesive energies of Th to Cm missed by up to 1 eV per atom.", "The states at the Fermi level are averaged over about 0.1 eV.", "A label such as Sc1 counts that element's sites, in the structure's order.", "The formation energy is relative to hcp Sc (ferromagnetic in r²SCAN, unlike the real metal; the moments lower that metal by about 40 meV per Sc atom), α-Np and N₂ molecules.", "Our list of phases has no other structure of this formula, so none was compared.", "A partly filled 5f shell has several states in r²SCAN, and a calculation can end in one that is up to 0.1 eV per atom above the lowest, with another gap and another ranking of the magnetic orders. In our tests, r²SCAN's volumes for metals with moments on uranium, plutonium or americium ran from 6% too small to 15% too large.", "The moments on neptunium are the spins alone, without the orbital moment, which opposes the spin and is usually as large or larger. The real moments on neptunium, and their order, may be quite different, and in many such metals they vanish.", "Neptunium has no stable isotope, so this crystal is radioactive.", "DFT can miss strong correlation in the 5f bands of neptunium, so the real states at the Fermi level may be quite different.", "r²SCAN can give a metal moments that are too large, or that the real one lacks, and can choose the wrong order."], "values": {"formation_energy_eV_per_atom": -2.043, "energy_above_hull_meV_per_atom": 32, "cohesive_energy_eV_per_atom": 6.48, "band_gap_eV": 0.0, "states_at_fermi_level_per_eV_per_atom": 0.18, "unenhanced_sommerfeld_coefficient_mJ_per_K2_per_mol_of_atoms": 0.42, "density_g_per_cm3": 6.28, "volume_Å3_per_atom": 12.03, "magnetic_order": "antiferromagnetic", "kind_of_order_is_decided_in_this_method": true, "net_moment_μB_per_formula_unit": 0.0, "formation_energy_with_spin_orbit_eV_per_atom": -2.049, "band_gap_with_spin_orbit_eV": 0.0, "states_at_fermi_level_with_spin_orbit_per_eV_per_atom": 0.18, "dimensions_of_bonding": 3, "is_polar": false, "nearest_neighbours_Å": {"Sc–N": 2.23, "Np–N": 2.31}, "neighbours": {"Sc1": "6 N (2 at 2.26 and 4 at 2.29 Å), 10 Sc (2 at 3.21, 4 at 3.23 and 4 at 3.26 Å) and 2 Np at 3.24 Å [ScN₆ octahedron]", "Sc2": "6 N (2 at 2.23, 2 at 2.29 and 2 at 2.32 Å), 10 Sc at 3.21 to 3.31 Å and 2 Np at 3.25 Å [ScN₆ octahedron]", "Sc3": "6 N (2 at 2.28, 2 at 2.29 and 2 at 2.30 Å), 9 Sc at 3.22 to 3.25 Å and 3 Np (2 at 3.24 and 1 at 3.25 Å) [ScN₆ octahedron]", "Np": "6 N (2 at 2.31 and 4 at 2.33 Å) and 12 Sc (6 at 3.24 and 6 at 3.25 Å) [NpN₆ octahedron]", "N1": "5 Sc (1 at 2.26, 2 at 2.28 and 2 at 2.32 Å) and 1 Np at 2.31 Å", "N2": "5 Sc (1 at 2.23, 3 at 2.29 and 1 at 2.30 Å) and 1 Np at 2.33 Å"}, "lowest_mixture_of_other_formulas": [{"formula": "ScN", "space_group": "Fm-3m", "share_of_atoms": 0.833, "formation_energy_eV_per_atom": -2.18, "structure_is_from": "the Materials Project"}, {"formula": "NpN", "space_group": "Fm-3m", "share_of_atoms": 0.167, "formation_energy_eV_per_atom": -1.555, "structure_is_from": "the Materials Project"}], "energy_above_that_mixture_meV_per_atom": 32}, "structure": {"cell": {"a": 5.611, "b": 9.73, "c": 5.604, "beta": 109.37}, "sites": [["Sc", "2a", 0, 0, 0], ["Sc", "4g", 0, 0.3298, 0], ["Sc", "4h", 0, 0.1661, 0.5], ["Np", "2d", 0, 0.5, 0.5], ["N", "4i", 0.2456, 0, 0.7512], ["N", "8j", 0.2538, 0.3308, 0.7537]], "relaxed_in": "r²SCAN", "before_relaxation": {"source": "a calculated one from the Alexandria database", "space_group": "C2/m", "cell": {"a": 5.607, "b": 9.73, "c": 5.599, "beta": 109.3}, "sites": [["Sc", "2a", 0, 0, 0], ["Sc", "4g", 0, 0.3297, 0], ["Sc", "4h", 0, 0.1664, 0.5], ["Np", "2d", 0, 0.5, 0.5], ["N", "4i", 0.2529, 0, 0.7454], ["N", "8j", 0.2491, 0.3346, 0.7509]]}}, "notes_on_the_results": {"notes": ["Through their 6 N, Sc1 and Sc2 each share edges with 10 Sc and 2 Np, and corners with 4 Sc (Sc–N–Sc 178 to 179°) and 2 Np. Through its 6 N, Sc3 shares edges with 9 Sc and 3 Np, and corners with 6 Sc (Sc–N–Sc 178 to 179°). Through its 6 N, Np shares edges with 12 Sc, and corners with 6 Sc."]}, "run_times": {"relaxation_and_ground_state": ["The learned potential PET-OMat, first guess at the structure, which DFT may not use (12 atoms): 8 s on 4 vCPUs (AMD EPYC).", "r²SCAN single point, 2 runs (12 atoms): 24 s (240 k-points, light settings) and 63 s (4×4×4 k-mesh, spin-polarised) on 4 vCPUs (Intel Xeon).", "r²SCAN single point, 11 runs (spin-polarised): from 19 s (24 atoms, 120 k-points, light settings) to 2.3 min (24 atoms, 300 k-points) on 16 vCPUs (Intel Xeon), summing to 11 min.", "r²SCAN relaxation, 4 runs: from 26 s (12 atoms, 288 k-points, 7 steps) to 4.3 min (24 atoms, 144 k-points, spin-polarised, 6 steps) on 16 vCPUs, summing to 11 min.", "r²SCAN single point with band energies (24 atoms, 300 k-points, bands at 246 k-points, spin-polarised): 3.5 min on 16 vCPUs (Intel Xeon).", "r²SCAN single point with density of states (24 atoms, 75 k-points, 600-point k-mesh for the density of states, spin-polarised): 93 s on 16 vCPUs (Intel Xeon).", "r²SCAN+SOC single point with density of states (24 atoms, 75 k-points, 600-point k-mesh for the density of states): 22 min on 16 vCPUs (Intel Xeon).", "Together these used 13 vCPU-hours."]}}